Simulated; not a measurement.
{"material": "Os(0001) on C(0001) (graphite structure)", "family": "metal films on covalent crystals", "design": {"metal": "Os(0001)", "substrate": "graphite(0001)"}, "interface": "Os(0001) on C(0001) (graphite structure)", "metal_structure": "hcp", "model": "A clean film on a clean face, at 0 K. It is strained to a common cell with at least six of its atoms to a layer, and never to a smaller one or a multiple of that, even where the two lattices match, so it usually meets the face at many different sites. The work of adhesion is the work to part them, or twice the metal's surface energy if that is less. The contact angle follows from it by the Young–Dupré equation.", "method": "r²SCAN+rVV10 with PAW, in the DFT code. The learned potential PET-MAD searched for the face's reconstruction and the film's placing, and DFT relaxed the lowest that it found, with the ceramic's lower half held and the film's outer layers rigid. There is no dipole correction. The ceramic's surface energy is for a slab 50 Å thick, with four times the layers of the one under the film and all its atoms free, by r²SCAN+rVV10, with its own PAW datasets and a smooth cutoff centred on 450 eV, with a dipole correction and 0.05 eV of smearing. A slab half as thick gives the same within 1%. Each material's crystal, the ceramic's surface energy and the metal's were calculated once beforehand, and aren't among this design's timed runs. The crystals are from the DFT code, and a surface energy whose method isn't given above is from the DFT code.", "check_against_measurements": {"summary": "This method failed its check. The work of adhesion was compared with published wetting, mostly read at second hand. Nearly all is of liquid drops, whose works were divided by 0.78, the median ratio of the liquids' measured tensions to the calculated surface energies. On 27 pairs, changes were 0.65 J/m² off, where 0.45 was allowed and predicting none gives 0.61, and the values were 0.7 J/m² too high on average, perhaps because the measured faces were oxidised. Changes of metal on one crystal were 0.44 off, against 0.70, and changes of crystal 0.92, against 0.36. The angle was not scored, and the height and the barrier are unchecked. Only six of the listed crystals were compared, and no film of Sb, Bi or a compound.", "properties": {}}, "caution": "Some of these results are doubtful; see the notes after them.", "work_of_adhesion_J_per_m2": 0.52, "work_to_part_J_per_m2": 0.52, "work_to_part_before_sides_relax_J_per_m2": 0.52, "work_to_part_by_PET_MAD_J_per_m2": 0.04, "given_back_as_sides_relax_J_per_m2": {"film": 0.0, "ceramic": 0.0}, "contact_angle_degrees": 149, "metal_surface_energy_J_per_m2": 3.64, "ceramic_surface_energy_mean_of_both_faces_J_per_m2": 0.22, "first_layer_above_highest_ceramic_atom_angstrom": 3.52, "first_layer_to_nearest_ceramic_atom": {"Os–C": {"least_angstrom": 3.52, "mean_angstrom": 3.6, "film_atoms": 7, "film_atoms_near_the_least": 7, "near_means_within_angstrom": 0.35}}, "in_the_top_angstrom_of_a_cell_of_the_bare_face": "2 C", "area_angstrom2": 47.0, "film_principal_strains": [0.0196, 0.0196], "angle_as_laid_between_film_shortest_in_plane_bond_and_face_shortest_repeat_degrees": 19.1, "k_mesh": [4, 4, 1], "structure_relaxed_by_PET_MAD": {"cell_angstrom": [[7.365, 0.0, 0.0], [-3.683, 6.379, 0.0], [0.0, 0.0, 33.112]], "elements": ["C", "C", "C", "C", "C", "C", "C", "C", "C", "C", "C", "C", "C", "C", "C", "C", "C", "C", "C", "C", "C", "C", "C", "C", "C", "C", "C", "C", "C", "C", "C", "C", "C", "C", "C", "C", "C", "C", "C", "C", "C", "C", "C", "C", "C", "C", "C", "C", "C", "C", "C", "C", "C", "C", "C", "C", "C", "C", "C", "C", "C", "C", "C", "C", "C", "C", "C", "C", "C", "C", "C", "C", "Os", "Os", "Os", "Os", "Os", "Os", "Os", "Os", "Os", "Os", "Os", "Os", "Os", "Os", "Os", "Os", "Os", "Os", "Os", "Os", "Os", "Os", "Os", "Os", "Os", "Os", "Os", "Os"], "positions_angstrom": [[3.646, 6.362, 5.5], [6.101, 2.109, 5.5], [4.874, 4.235, 5.5], [-1.264, 6.362, 5.5], [1.191, 2.109, 5.5], [-0.037, 4.235, 5.5], [1.191, 6.362, 5.5], [3.646, 2.109, 5.5], [2.418, 4.235, 5.5], [1.191, 0.692, 5.5], [-0.037, 2.818, 5.5], [-1.264, 4.944, 5.5], [3.646, 0.692, 5.5], [2.418, 2.818, 5.5], [1.191, 4.944, 5.5], [6.101, 0.692, 5.5], [4.873, 2.818, 5.5], [3.646, 4.944, 5.5], [0.0, 0.0, 9.065], [-1.228, 2.126, 9.065], [-2.455, 4.252, 9.065], [2.455, 0.0, 9.065], [1.228, 2.126, 9.065], [0.0, 4.252, 9.065], [4.91, 0.0, 9.065], [3.683, 2.126, 9.065], [2.455, 4.252, 9.065], [0.0, 1.418, 9.065], [-1.228, 3.544, 9.065], [-2.455, 5.67, 9.065], [2.455, 1.418, 9.065], [1.228, 3.544, 9.065], [0.0, 5.67, 9.065], [4.91, 1.418, 9.065], [3.683, 3.544, 9.065], [2.455, 5.67, 9.065], [-0.002, -0.008, 13.106], [-1.229, 2.118, 13.105], [-2.457, 4.244, 13.105], [2.453, -0.008, 13.106], [1.226, 2.118, 13.106], [-0.002, 4.244, 13.106], [4.908, -0.008, 13.106], [3.681, 2.118, 13.106], [2.453, 4.244, 13.106], [1.226, 0.7, 13.105], [-0.002, 2.826, 13.105], [-1.229, 4.952, 13.105], [3.681, 0.7, 13.105], [2.453, 2.826, 13.105], [1.226, 4.952, 13.106], [6.136, 0.7, 13.106], [4.908, 2.826, 13.105], [3.681, 4.952, 13.105], [0.006, 0.012, 16.724], [-1.221, 2.139, 16.728], [-2.448, 4.265, 16.745], [2.462, 0.012, 16.734], [1.234, 2.139, 16.724], [0.006, 4.265, 16.733], [4.917, 0.013, 16.724], [3.69, 2.139, 16.728], [2.462, 4.265, 16.723], [0.007, 1.431, 16.72], [-1.221, 3.557, 16.74], [-2.448, 5.682, 16.737], [2.461, 1.43, 16.723], [1.234, 3.556, 16.722], [0.006, 5.682, 16.732], [4.917, 1.431, 16.728], [3.69, 3.556, 16.731], [2.462, 5.682, 16.726], [2.257, 11.646, 21.217], [3.837, 7.091, 21.223], [4.364, 9.825, 21.221], [8.572, 6.18, 21.219], [6.468, 8.002, 21.222], [6.995, 10.736, 21.222], [1.733, 8.914, 21.219], [2.785, 10.129, 23.285], [0.681, 11.95, 23.286], [4.89, 8.306, 23.288], [5.414, 11.04, 23.287], [6.994, 6.482, 23.286], [7.521, 9.216, 23.287], [2.258, 7.395, 23.287], [2.258, 11.648, 25.457], [3.837, 7.092, 25.457], [4.363, 9.825, 25.457], [8.572, 6.181, 25.457], [6.467, 8.003, 25.457], [6.993, 10.737, 25.457], [1.732, 8.914, 25.457], [2.785, 10.129, 27.612], [0.68, 11.952, 27.612], [4.889, 8.307, 27.612], [5.415, 11.04, 27.612], [6.993, 6.484, 27.612], [7.52, 9.218, 27.612], [2.258, 7.396, 27.612]]}, "structure_relaxed_by_DFT": {"cell_angstrom": [[7.365, 0.0, 0.0], [-3.683, 6.379, 0.0], [0.0, 0.0, 33.112]], "elements": ["C", "C", "C", "C", "C", "C", "C", "C", "C", "C", "C", "C", "C", "C", "C", "C", "C", "C", "C", "C", "C", "C", "C", "C", "C", "C", "C", "C", "C", "C", "C", "C", "C", "C", "C", "C", "C", "C", "C", "C", "C", "C", "C", "C", "C", "C", "C", "C", "C", "C", "C", "C", "C", "C", "C", "C", "C", "C", "C", "C", "C", "C", "C", "C", "C", "C", "C", "C", "C", "C", "C", "C", "Os", "Os", "Os", "Os", "Os", "Os", "Os", "Os", "Os", "Os", "Os", "Os", "Os", "Os", "Os", "Os", "Os", "Os", "Os", "Os", "Os", "Os", "Os", "Os", "Os", "Os", "Os", "Os"], "positions_angstrom": [[3.646, 6.362, 5.5], [6.101, 2.109, 5.5], [4.874, 4.235, 5.5], [-1.264, 6.362, 5.5], [1.191, 2.109, 5.5], [-0.037, 4.235, 5.5], [1.191, 6.362, 5.5], [3.646, 2.109, 5.5], [2.418, 4.235, 5.5], [1.191, 0.692, 5.5], [-0.037, 2.818, 5.5], [-1.264, 4.944, 5.5], [3.646, 0.692, 5.5], [2.418, 2.818, 5.5], [1.191, 4.944, 5.5], [6.101, 0.692, 5.5], [4.873, 2.818, 5.5], [3.646, 4.944, 5.5], [0.0, 0.0, 9.065], [-1.228, 2.126, 9.065], [-2.455, 4.252, 9.065], [2.455, 0.0, 9.065], [1.228, 2.126, 9.065], [0.0, 4.252, 9.065], [4.91, 0.0, 9.065], [3.683, 2.126, 9.065], [2.455, 4.252, 9.065], [0.0, 1.418, 9.065], [-1.228, 3.544, 9.065], [-2.455, 5.67, 9.065], [2.455, 1.418, 9.065], [1.228, 3.544, 9.065], [0.0, 5.67, 9.065], [4.91, 1.418, 9.065], [3.683, 3.544, 9.065], [2.455, 5.67, 9.065], [-0.043, 0.013, 12.42], [-1.27, 2.139, 12.419], [-2.498, 4.265, 12.418], [2.412, 0.013, 12.419], [1.185, 2.139, 12.42], [-0.043, 4.265, 12.419], [4.867, 0.013, 12.42], [3.64, 2.139, 12.419], [2.412, 4.265, 12.42], [1.185, 0.722, 12.42], [-0.043, 2.848, 12.419], [-1.27, 4.974, 12.419], [3.64, 0.722, 12.42], [2.412, 2.848, 12.42], [1.185, 4.974, 12.42], [6.095, 0.722, 12.42], [4.867, 2.848, 12.419], [3.64, 4.974, 12.419], [-0.008, -0.014, 15.776], [-1.237, 2.113, 15.774], [-2.464, 4.239, 15.758], [2.446, -0.015, 15.771], [1.218, 2.112, 15.779], [-0.01, 4.238, 15.769], [4.901, -0.014, 15.784], [3.674, 2.113, 15.776], [2.447, 4.239, 15.777], [-0.009, 1.404, 15.78], [-1.237, 3.53, 15.762], [-2.463, 5.656, 15.764], [2.446, 1.404, 15.782], [1.218, 3.53, 15.781], [-0.009, 5.655, 15.772], [4.901, 1.404, 15.777], [3.674, 3.531, 15.77], [2.447, 5.656, 15.778], [2.274, 11.64, 19.306], [3.855, 7.082, 19.302], [4.383, 9.818, 19.302], [8.589, 6.172, 19.301], [6.485, 7.994, 19.301], [7.012, 10.723, 19.304], [1.755, 8.905, 19.304], [2.804, 10.121, 21.36], [0.698, 11.944, 21.36], [4.908, 8.299, 21.359], [5.433, 11.033, 21.36], [7.013, 6.477, 21.36], [7.538, 9.21, 21.36], [2.277, 7.387, 21.36], [2.276, 11.638, 23.482], [3.854, 7.082, 23.482], [4.38, 9.816, 23.482], [8.589, 6.171, 23.482], [6.484, 7.994, 23.482], [7.011, 10.727, 23.482], [1.75, 8.905, 23.482], [2.802, 10.12, 25.638], [0.698, 11.942, 25.638], [4.906, 8.297, 25.638], [5.432, 11.031, 25.638], [7.011, 6.475, 25.638], [7.537, 9.208, 25.638], [2.276, 7.386, 25.638]]}, "notes_on_the_results": {"warnings": ["The ceramic itself would cleave for less than the work of adhesion, at 0.43 J/m².", "The film lies on a thinner slab than the surface energy is for, and wasn't tried on a thicker one.", "PET-MAD has no long-range dispersion, and widens the gaps between this crystal's layers. The lowest is held 6% too wide."]}, "run_times": ["search of a film's placings with PET-MAD (100 atoms): 88 s on 16 vCPUs (AMD EPYC).", "r²SCAN+rVV10 relaxation of a slab, 5 runs (28 to 100 atoms): 56 to 706 s each on 16 vCPUs (Intel Xeon).", "r²SCAN+rVV10 relaxation of a joined cell (100 atoms): 675 s on 16 vCPUs (Intel Xeon).", "r²SCAN+rVV10 relaxation of a bare slab, 2 runs (72 atoms): 90 to 135 s each on 16 vCPUs (Intel Xeon).", "r²SCAN+rVV10 relaxation of a bare film in the DFT code, 2 runs (28 atoms): 59 to 62 s each on 16 vCPUs (AMD EPYC)."]}